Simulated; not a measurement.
{"formula": "Ag2CdO4", "space_group": "I4_1/a", "property": "point defect", "of": {"defect": "In on Cd's site"}, "method": {"name": "HSE06 supercell at one k-point, with the atoms held where r²SCAN left them after a search in PBEsol, and corrected for its size", "program": "VASP 6.6.1, with our DFT code for the band gap and the permittivities, and pydefect 0.10.1 for the correction", "known_error": "Twenty donors' levels were 0.13 eV from measured ones on average, but the eight deeper than 0.1 eV were 0.3 off and the worst 1.2."}, "notes": ["Charges from +1 to −1 were calculated, in a supercell of 70 atoms whose images lie 10.0 Å apart. There, at one mean-value k-point, away from Γ, VASP relaxed ten defect structures with PBEsol, and then, with r²SCAN, the best at each charge that the defect held. A relaxation stops, often at its first step in the second functional, once it is predicted to gain under 4 meV more in the first or 8 meV in the second, and that gain is counted. One that runs out of steps may have up to 50 meV left. The size correction (after Kumagai and Oba) uses a static permittivity of 11.9 to 16.8 by axis.", "Only the nearest neighbours are listed, so longer bonds may be left out.", "The remaining notes are on the crystal's structure and ground state.", "The gap of an oxide of Zn, Cd, In or tetravalent Sn in r²SCAN is often half the real one."], "caution": "Some of these results are doubtful; see the notes after them.", "structure": {"origin_choice": 2, "cell": {"a": 5.874, "c": 10.033}, "sites": [["Ag", "8c", 0, 0, 0], ["Cd", "4b", 0, 0.25, 0.625], ["O", "16f", 0.1541, 0.0503, 0.8245]], "relaxed_in": "r²SCAN", "starting_structure": "a guess, made by putting other elements into another crystal's structure, and relaxing or resizing it with learned potentials"}, "values": {"host_band_gap_eV": 2.15, "stable_charges": [1, 0], "further_charges_may_be_stable": true, "transition_levels": [{"charges": "+1/0", "above_valence_band_eV": 2.03, "below_conduction_band_eV": 0.13}]}, "ground_state": {"method": "r²SCAN", "program": "our DFT code", "energy_above_hull_meV_per_atom": 0, "magnetic_order": "none"}, "notes_on_the_results": {"notes": ["VASP then ran HSE06 on two of the defect's structures and on the perfect cell, with the atoms held. Those are the states that were stable in r²SCAN or might become so, and the hybrid hasn't tested any other charge. The valence-band top is the perfect cell's highest level, moved by r²SCAN's step from its k-point to the true top, and the gap of 2.2 eV is HSE06's by our DFT code.", "As the Fermi level rises through the gap, the defect's charge goes from +1 to 0. (+1/0) lies 2.03 eV above the valence-band top and 0.13 eV below the conduction-band bottom. No negative state was found to be stable in the gap (but no starting structure put a second electron into the first one's distortion).", "Counting from the valence-band top, the study from r²SCAN's energies, in the same gap, has (+1/0) at 1.98 eV. That study's energy at a charge of 0 isn't plain r²SCAN's, whose self-interaction tends to spread a carrier. The trapped electron's energy is taken from its orbital, as calculated in the same structure without that carrier. Not all of that study's levels are settled.", "At a charge of +1, it has 8 O at 2.29 to 2.44 Å, where Cd had 8 O at 2.40 to 2.49 Å. At a charge of 0, with one unpaired electron and 41% of the atoms' spin on one Ag, it has 8 O at 2.23 to 2.46 Å, where Cd had 8 O at 2.40 to 2.49 Å.", "At a charge of −1 the extra electrons spread widely from each of the search's usual starting structures that settled in PBEsol, whose conduction band lies too low. So four distorted starting structures were relaxed again at a k-point where that band lies 0.27 eV higher. None gave a settled structure with those electrons localised in the gap. A DX centre isn't ruled out."]}, "run_times": {"this_property": ["Our DFT code, r²SCAN single point (14 atoms, 4×4×4 k-mesh): 5 s on 4 vCPUs (AMD EPYC).", "Our DFT code, HSE06 single point with band energies (14 atoms, 5×5×5 k-mesh, bands at 2 k-points): 81 s on 16 vCPUs (AMD EPYC).", "Our DFT code, r²SCAN single point with band energies (14 atoms, 5×5×5 k-mesh, bands at 4 k-points): 9 s on 4 vCPUs (AMD EPYC).", "Our DFT code, r²SCAN DFPT Γ-point phonons, permittivity and Born charges with their ground state (14 atoms, 128 k-points, further k-points of its own for the field's response): 59 s on 16 vCPUs (AMD EPYC).", "pydefect, finite-size charge corrections, 17 runs: 2 to 4 s each on 4 vCPUs, summing to 45 s.", "Its runs, timed or not, include those on the perfect crystal, and the semilocal search for the defect's structures."]}}